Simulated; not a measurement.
{"formula": "TiV2Al2", "space_group": "P4/mbm", "property": "Bader charges", "method": {"name": "r²SCAN, with Bader's analysis of the density", "program": "our DFT code", "known_error": "In our tests on over 100 crystals, our DFT code's and VASP's mean charges of an element differed by 0.01 e in the median, and by about 0.3 e at most, in perchlorates, where our DFT code's match a calculation with all the electrons."}, "notes": ["A Bader charge is not an oxidation state: in a salt it's usually smaller, and in an alloy it also counts how the atoms share the space.", "Our own script averages the atoms' charges, and gives any maximum of the density on a bond between two like atoms of a non-metal or metalloid to those atoms.", "Electrons between the atoms, as in an electride, count as an atom's unless the density has a maximum there.", "The remaining notes are on the crystal's structure and ground state.", "r²SCAN can give a metal moments that are too large, or that the real one lacks, and can choose the wrong order."], "caution": "Some of these results are doubtful; see the notes after them.", "structure": {"cell": {"a": 6.923, "c": 3.214}, "sites": [["Ti", "2a", 0, 0, 0], ["V", "4h", 0.1719, 0.6719, 0.5], ["Al", "4g", 0.3721, 0.8721, 0]], "relaxed_in": "r²SCAN", "starting_structure": "a calculated one from the Alexandria database"}, "values": {"mean_charges_e": {"Ti": 1.01, "V": 0.12, "Al": null}, "mean_basin_volumes_Å3": {"Ti": 13.1, "V": 15.2, "Al": 16.1}, "electrons_outside_the_atoms_per_formula_unit": null}, "ground_state": {"method": "r²SCAN", "program": "our DFT code", "energy_above_hull_meV_per_atom": 174, "magnetic_order": "antiferromagnetic"}, "notes_on_the_results": {"notes": ["The density has maxima away from the nuclei, whose 0.37 electrons per formula unit belong to no atom.", "Some are so faint that a small change of the density could remove them. Al has −0.43 e with them and about −0.62 without, so its charge is not settled.", "The remaining notes are on the crystal's structure and ground state.", "In its magnetic order, a distortion shifts atoms by up to 0.02 Å, which is averaged out in the structure that is given."]}, "run_times": {"this_property": ["Our DFT code, r²SCAN single point with Bader charges (20 atoms, 288 k-points, spin-polarised): 69 s on 16 vCPUs (Intel Xeon)."]}}